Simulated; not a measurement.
{"series": "A free film of a compound in the phase monoclinic (P2₁/c) with (111) faces, 5 layers of cations thick, at -3% biaxial strain, bare", "what_changes": "the compound", "about": "These values are gathered from the members' own records, and the series may have further members that aren't given here. A pair of members is compared in the methods that have both. The methods disagree on it if two put it in opposite orders, each by more than any stated margin, and it's otherwise too close to tell if one is within that margin. Signs are counted likewise. A percentage is null where the mean size is within the margin. Agreement between methods doesn't show that they're right.", "quantities": [{"quantity": "the mean surface energy of its two faces, in J/m²", "methods_and_checks": ["Single points, in VASP unless another code is named, on r²SCAN+rVV10 structures that the learned potential PET-MAD searched, at 0 K with static nuclei. One-shot HSE06 is HSE06's energy and levels on r²SCAN+rVV10's orbitals, without self-consistency. r²SCAN+rVV10's bare surface energies, as means over Wulff shapes, against 17 measured on oxides, nearly all by calorimetry on powders: 28% off on average (our mark is 25%), and 7 are too large in size; the changes between them are 79% off (mark 50%), and 37 of 49 go the right way. This missed our marks. The measurements disagree too: monoclinic ZrO2 has 3.45 J/m² by its heat of solution (Radha et al., 2009), and 1.93 by that of adsorbing water (Drazin and Castro, 2015). r²SCAN+rVV10's shifts of the outer atoms, against 18 from diffraction on TiO2, Al2O3, MgO and ZnO: 64% off on average (our mark is 40%), and 12 are too large in size; 16 of 18 have the right sign. This missed our marks. A search with twice the effort, from another seed, found a lower form, by over 0.02 J/m², in 0 of 40 bare films that keep their phase. The largest gain was 0.00 J/m², or 0% of their mean surface energy. The records give the forms so found, but a film with no such start may have missed as much."], "members": [{"member": "HfO2", "r²SCAN+rVV10": 1.641, "r²SCAN": 1.371, "PBEsol": 1.308, "LDA": 1.577, "one-shot HSE06": 1.214}, {"member": "ZrO2", "note": "It may be partway to the tetragonal (P4₂/nmc) phase, whose crystal, turned and evenly strained, fits its middle better than its own does: the atoms are a root-mean-square 0.26 Å off, against 0.31.", "r²SCAN+rVV10": 1.446, "r²SCAN": 1.205, "PBEsol": 1.191, "LDA": 1.456, "one-shot HSE06": 1.113, "PBEsol in Quantum ESPRESSO": 1.207}, {"member": "Hf0.5Zr0.5O2", "r²SCAN+rVV10": 1.544, "r²SCAN": 1.288, "PBEsol": 1.249, "LDA": 1.519, "one-shot HSE06": 1.164}], "agreement": {"margin": 0.02, "all methods": {"on_each_member's_sign": {"agree": 3, "disagree": 0}, "on_each_pair's_order": {"agree": 3, "disagree": 0}}, "r²SCAN against r²SCAN+rVV10": {"on_each_member's_sign": {"agree": 3, "disagree": 0}, "on_each_pair's_order": {"agree": 3, "disagree": 0}, "mean_difference": -0.256, "mean_absolute_difference_as_percent_of_the_mean_size": 16.6, "mean_absolute_difference_in_changes_between_members_as_percent_of_their_mean_size": 14.9}, "PBEsol against r²SCAN+rVV10": {"on_each_member's_sign": {"agree": 3, "disagree": 0}, "on_each_pair's_order": {"agree": 3, "disagree": 0}, "mean_difference": -0.294, "mean_absolute_difference_as_percent_of_the_mean_size": 19.1, "mean_absolute_difference_in_changes_between_members_as_percent_of_their_mean_size": 40.0}, "LDA against r²SCAN+rVV10": {"on_each_member's_sign": {"agree": 3, "disagree": 0}, "on_each_pair's_order": {"agree": 3, "disagree": 0}, "mean_difference": -0.0263, "mean_absolute_difference_as_percent_of_the_mean_size": 2.1, "mean_absolute_difference_in_changes_between_members_as_percent_of_their_mean_size": 37.9}, "one-shot HSE06 against r²SCAN+rVV10": {"on_each_member's_sign": {"agree": 3, "disagree": 0}, "on_each_pair's_order": {"agree": 3, "disagree": 0}, "mean_difference": -0.38, "mean_absolute_difference_as_percent_of_the_mean_size": 24.6, "mean_absolute_difference_in_changes_between_members_as_percent_of_their_mean_size": 48.2}}}, {"quantity": "the film's energy over the compound's usual crystal, in meV per cation", "methods_and_checks": ["Single points, in VASP unless another code is named, on r²SCAN+rVV10 structures that the learned potential PET-MAD searched, at 0 K with static nuclei. One-shot HSE06 is HSE06's energy and levels on r²SCAN+rVV10's orbitals, without self-consistency. r²SCAN+rVV10's bare surface energies, as means over Wulff shapes, against 17 measured on oxides, nearly all by calorimetry on powders: 28% off on average (our mark is 25%), and 7 are too large in size; the changes between them are 79% off (mark 50%), and 37 of 49 go the right way. This missed our marks. The measurements disagree too: monoclinic ZrO2 has 3.45 J/m² by its heat of solution (Radha et al., 2009), and 1.93 by that of adsorbing water (Drazin and Castro, 2015). r²SCAN+rVV10's shifts of the outer atoms, against 18 from diffraction on TiO2, Al2O3, MgO and ZnO: 64% off on average (our mark is 40%), and 12 are too large in size; 16 of 18 have the right sign. This missed our marks. A search with twice the effort, from another seed, found a lower form, by over 0.02 J/m², in 0 of 40 bare films that keep their phase. The largest gain was 0.00 J/m², or 0% of their mean surface energy. The records give the forms so found, but a film with no such start may have missed as much."], "members": [{"member": "HfO2", "r²SCAN+rVV10": 540.2, "r²SCAN": 478.4, "PBEsol": 448.0, "LDA": 491.0, "one-shot HSE06": 430.8}, {"member": "ZrO2", "note": "It may be partway to the tetragonal (P4₂/nmc) phase, whose crystal, turned and evenly strained, fits its middle better than its own does: the atoms are a root-mean-square 0.26 Å off, against 0.31.", "r²SCAN+rVV10": 483.8, "r²SCAN": 427.7, "PBEsol": 403.2, "LDA": 450.9, "one-shot HSE06": 392.9}, {"member": "Hf0.5Zr0.5O2", "r²SCAN+rVV10": 512.0, "r²SCAN": 453.1, "PBEsol": 425.3, "LDA": 471.3, "one-shot HSE06": 411.6}], "agreement": {"margin": 3.0, "all methods": {"on_each_member's_sign": {"agree": 3, "disagree": 0}, "on_each_pair's_order": {"agree": 3, "disagree": 0}}, "r²SCAN against r²SCAN+rVV10": {"on_each_member's_sign": {"agree": 3, "disagree": 0}, "on_each_pair's_order": {"agree": 3, "disagree": 0}, "mean_difference": -58.9, "mean_absolute_difference_as_percent_of_the_mean_size": 11.5, "mean_absolute_difference_in_changes_between_members_as_percent_of_their_mean_size": 10.1}, "PBEsol against r²SCAN+rVV10": {"on_each_member's_sign": {"agree": 3, "disagree": 0}, "on_each_pair's_order": {"agree": 3, "disagree": 0}, "mean_difference": -86.5, "mean_absolute_difference_as_percent_of_the_mean_size": 16.9, "mean_absolute_difference_in_changes_between_members_as_percent_of_their_mean_size": 20.6}, "LDA against r²SCAN+rVV10": {"on_each_member's_sign": {"agree": 3, "disagree": 0}, "on_each_pair's_order": {"agree": 3, "disagree": 0}, "mean_difference": -40.9, "mean_absolute_difference_as_percent_of_the_mean_size": 8.0, "mean_absolute_difference_in_changes_between_members_as_percent_of_their_mean_size": 28.9}, "one-shot HSE06 against r²SCAN+rVV10": {"on_each_member's_sign": {"agree": 3, "disagree": 0}, "on_each_pair's_order": {"agree": 3, "disagree": 0}, "mean_difference": -100.0, "mean_absolute_difference_as_percent_of_the_mean_size": 19.6, "mean_absolute_difference_in_changes_between_members_as_percent_of_their_mean_size": 32.8}}}, {"quantity": "the film's gap, in eV", "methods_and_checks": ["Single points, in VASP unless another code is named, on r²SCAN+rVV10 structures that the learned potential PET-MAD searched, at 0 K with static nuclei. One-shot HSE06 is HSE06's energy and levels on r²SCAN+rVV10's orbitals, without self-consistency. The crystals' ionisation energies in HSE06, one-shot or self-consistent, against 9 from photoemission on oxides and GaN: 7% off on average (our mark is 10%), and 3 are too large in size; the changes between them are 71% off (mark 50%), and 24 of 27 go the right way. This missed our marks. A search with twice the effort, from another seed, found a lower form, by over 0.02 J/m², in 0 of 40 bare films that keep their phase. The largest gain was 0.00 J/m², or 0% of their mean surface energy. The records give the forms so found, but a film with no such start may have missed as much. One-shot gaps are wider than self-consistent ones by 10% in TiO2, 32% in CeO2, and within 5% of them in our other compounds that had both."], "members": [{"member": "HfO2", "r²SCAN+rVV10": 4.93, "one-shot HSE06": 6.15}, {"member": "ZrO2", "note": "It may be partway to the tetragonal (P4₂/nmc) phase, whose crystal, turned and evenly strained, fits its middle better than its own does: the atoms are a root-mean-square 0.26 Å off, against 0.31.", "r²SCAN+rVV10": 4.51, "one-shot HSE06": 5.72}, {"member": "Hf0.5Zr0.5O2", "r²SCAN+rVV10": 4.6, "one-shot HSE06": 5.81}], "agreement": {"margin": 0.05, "one-shot HSE06 against r²SCAN+rVV10": {"on_each_member's_sign": {"agree": 3, "disagree": 0}, "on_each_pair's_order": {"agree": 3, "disagree": 0}, "mean_difference": 1.21, "mean_absolute_difference_as_percent_of_the_mean_size": 25.9, "mean_absolute_difference_in_changes_between_members_as_percent_of_their_mean_size": 2.4}}}, {"quantity": "the crystal's ionisation energy through the film's faces, as their mean, in eV", "methods_and_checks": ["Single points, in VASP unless another code is named, on r²SCAN+rVV10 structures that the learned potential PET-MAD searched, at 0 K with static nuclei. One-shot HSE06 is HSE06's energy and levels on r²SCAN+rVV10's orbitals, without self-consistency. The crystals' ionisation energies in HSE06, one-shot or self-consistent, against 9 from photoemission on oxides and GaN: 7% off on average (our mark is 10%), and 3 are too large in size; the changes between them are 71% off (mark 50%), and 24 of 27 go the right way. This missed our marks. A search with twice the effort, from another seed, found a lower form, by over 0.02 J/m², in 0 of 40 bare films that keep their phase. The largest gain was 0.00 J/m², or 0% of their mean surface energy. The records give the forms so found, but a film with no such start may have missed as much. One-shot gaps are wider than self-consistent ones by 10% in TiO2, 32% in CeO2, and within 5% of them in our other compounds that had both."], "members": [{"member": "HfO2", "r²SCAN+rVV10": 7.63, "one-shot HSE06": 8.37}, {"member": "ZrO2", "note": "It may be partway to the tetragonal (P4₂/nmc) phase, whose crystal, turned and evenly strained, fits its middle better than its own does: the atoms are a root-mean-square 0.26 Å off, against 0.31.", "r²SCAN+rVV10": 7.56, "one-shot HSE06": 8.3}, {"member": "Hf0.5Zr0.5O2", "r²SCAN+rVV10": 7.58, "one-shot HSE06": 8.32}], "agreement": {"margin": 0.05, "one-shot HSE06 against r²SCAN+rVV10": {"on_each_member's_sign": {"agree": 3, "disagree": 0}, "on_each_pair's_order": {"agree": 1, "disagree": 0, "too_close_to_tell": 2}, "mean_difference": 0.74, "mean_absolute_difference_as_percent_of_the_mean_size": 9.7, "mean_absolute_difference_in_changes_between_members_as_percent_of_their_mean_size": null}}}, {"quantity": "the mean surface stress, in N/m", "methods_and_checks": ["Single points, in VASP unless another code is named, on r²SCAN+rVV10 structures that the learned potential PET-MAD searched, at 0 K with static nuclei. One-shot HSE06 is HSE06's energy and levels on r²SCAN+rVV10's orbitals, without self-consistency. It hasn't been checked against measurements. A search with twice the effort, from another seed, found a lower form, by over 0.02 J/m², in 0 of 40 bare films that keep their phase. The largest gain was 0.00 J/m², or 0% of their mean surface energy. The records give the forms so found, but a film with no such start may have missed as much."], "members": [{"member": "HfO2", "r²SCAN+rVV10": 4.33}, {"member": "ZrO2", "note": "It may be partway to the tetragonal (P4₂/nmc) phase, whose crystal, turned and evenly strained, fits its middle better than its own does: the atoms are a root-mean-square 0.26 Å off, against 0.31.", "r²SCAN+rVV10": 5.78}, {"member": "Hf0.5Zr0.5O2", "r²SCAN+rVV10": 5.21}]}]}